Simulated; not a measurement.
{"material": "amorphous SiO₂/largely crystalline HfO₂ with an oxide layer of Ge", "family": "dipole layers between amorphous silica and largely crystalline hafnia", "design": {"dopant": "Ge", "codopant": null, "share": 50}, "added_cations_1e14_per_cm2": {"Ge": 7.26}, "method": "Learned potentials made this structure. NEP89 quenched the two films, and PET-MAD relaxed them, and then, with every mass set to 25 u, melted the middle of the stack at 5000 K, held it at 3200 K for 4.5 ps, cooled it to 1400 K in 9 ps and then to 100 K, and relaxed it. r²SCAN at 500 eV (PAW, Γ point, dipole correction) then relaxed it for up to 12 steps, towards 0.12 eV/Å. Atoms tagged 0 stayed where the potentials put them, and those tagged 2 moved as one body. The undoped stacks' and crystalline oxides' values were calculated beforehand in the DFT code, with the same PAW files. A threshold shift is the vacuum step of a blank, which is the same stack with a layer of HfO₂, less this stack's.", "check_against_measurements": "This method missed its check: for six elements, differences between mean shifts were 0.32 V off, where 0.25 was allowed and predicting no change gives 0.44. That supports a large change's direction, and not its size. The other quantities are unchecked. No measured shift was compared for Ge.", "limits": "There is no silicon channel, gate metal or fixed charge, and the layer was put at the interface by hand. The potentials have no explicit long-range electrostatics. PET-MAD's energies favour large dipoles more than r²SCAN's do, so it probably exaggerates differences between layers. The slab's free faces can set its gap. The melt's height is fixed by an assumed volume for each oxide, which the added thickness mostly repeats.", "note": "This is one small glass. Its step scatters from glass to glass by 0.6 to 1.2 V, depending on the layer, so only the mean of many is a prediction. A state's shares are as the DFT code divides it among the atoms, and another division would give other shares.", "zero_of_the_shifts": "The blank only adds HfO₂ to HfO₂, which should shift nothing, yet its vacuum step lies 0.26 ± 0.05 V from that of the stack with no layer, for an unknown cause. So the zero of these shifts is unsure by about that much, and those from the blank were mostly more negative than the measured ones.", "threshold_shift_of_all_cells_V": {"mean": 0.011, "standard_error": 0.078, "cells": 122, "mean_from_the_stack_with_no_layer": 0.277}, "r2SCAN": {"vacuum_step_hafnia_less_silica_eV": -1.491, "slab_gap_eV": 3.749, "highest_filled_state_shares": {"Si": 0.02, "O": 0.96, "Hf": 0.01, "Ge": 0.01}, "lowest_empty_state_shares": {"Si": 0.03, "O": 0.56, "Hf": 0.14, "Ge": 0.27}, "threshold_shift_V": -0.484, "largest_force_left_eV_per_angstrom": 0.089, "dopants": {"Ge": {"effective_coordination_number": 4.2, "oxygen_bond_angstrom": 1.771, "share_of_its_oxygens_on_Si": 0.34, "share_of_its_oxygens_on_Hf": 0.59}}, "Si_O_Si_bridges": 40, "oxygens_on_one_Si": 16, "O_O_bonds": 0}, "structure_from_the_learned_potentials": {"cell_angstrom": [10.5, 10.5, 29.0], "elements": "Si Si O O O Si O Si Si O O Si O O Si O O O O O O Si O O Si Si Si Si O O O Si O O O O Si O Si O O O O O Si O O O Si O O Si O Si O O Si O O O Si O Si O O O O O Si O Si O O O O Hf O Hf O Hf O O Hf O Hf Hf O O Hf O O O Hf O Hf O Hf O O O Hf O Hf O Hf Hf O Hf O O O O O O O O O O O O Hf O O O O Hf Hf O O Hf O O O Hf Hf Hf O Hf O O Hf O O O O O Ge O O O O Ge O O Ge Ge O O O Ge O O O Ge Ge Ge O O", "tags": "011011000100011110110110101111011001110111111100100100111010000011000100212111112222122221121212211111221112212111212121221212121222212221112211111111111111111111111111", "positions_angstrom": [[5.265, 9.789, 6.146], [7.606, 5.739, 9.2], [0.955, 5.924, 15.207], [4.364, 3.748, 6.55], [8.756, 5.329, 10.3], [7.672, 5.043, 13.551], [2.082, 4.79, 7.201], [4.171, 7.804, 8.159], [0.012, 1.104, 6.872], [4.094, 10.021, 11.755], [4.382, 6.175, 7.878], [0.307, 8.926, 5.881], [2.952, 1.602, 7.355], [9.175, 5.428, 13.922], [9.222, 8.588, 11.245], [7.508, 0.974, 12.23], [5.227, 2.328, 12.472], [5.263, 8.869, 7.523], [7.562, 3.523, 13.002], [9.847, 9.995, 11.738], [6.665, 4.502, 8.671], [3.169, 9.49, 10.516], [1.811, 2.924, 9.1], [0.81, 10.486, 5.984], [0.03, 10.483, 13.114], [8.231, 9.89, 6.118], [3.559, 10.123, 16.63], [6.638, 7.226, 11.538], [2.158, 6.867, 12.991], [0.076, 3.613, 11.312], [0.596, 0.721, 8.37], [6.825, 2.423, 12.08], [8.744, 8.984, 16.276], [3.448, 6.298, 5.51], [4.139, 8.991, 5.219], [7.17, 5.996, 12.388], [1.013, 2.97, 12.491], [6.968, 2.77, 10.522], [2.056, 1.378, 8.688], [10.047, 7.481, 12.083], [9.392, 8.336, 9.669], [0.738, 1.379, 12.739], [6.59, 6.756, 9.986], [4.71, 0.395, 15.771], [10.311, 4.83, 10.256], [2.595, 3.082, 12.081], [1.498, 8.148, 5.09], [10.365, 4.466, 8.677], [10.389, 4.789, 14.818], [6.758, 9.815, 5.459], [2.825, 8.132, 7.3], [5.846, 3.435, 9.575], [8.307, 6.558, 7.97], [2.994, 7.885, 5.693], [3.958, 8.332, 9.664], [2.814, 0.366, 9.705], [4.15, 3.501, 12.07], [8.932, 0.849, 6.509], [0.877, 9.516, 14.132], [9.318, 9.075, 5.192], [3.603, 5.219, 6.77], [0.397, 2.699, 6.762], [4.455, 2.186, 7.157], [5.073, 0.924, 6.32], [4.655, 3.994, 10.579], [1.005, 5.93, 10.464], [5.297, 2.321, 8.556], [10.45, 8.149, 7.299], [1.056, 3.74, 7.871], [7.659, 8.496, 11.639], [9.045, 8.014, 8.129], [8.076, 9.159, 7.551], [2.112, 5.674, 23.85], [5.44, 9.732, 20.283], [9.108, 5.674, 23.847], [0.114, 0.372, 19.808], [0.307, 9.78, 18.188], [2.152, 7.564, 14.851], [2.302, 3.675, 16.389], [7.285, 0.447, 19.769], [9.101, 2.865, 23.906], [2.107, 0.424, 23.856], [0.359, 1.716, 23.484], [0.363, 0.462, 21.901], [0.528, 5.356, 19.646], [9.114, 9.553, 22.387], [9.113, 0.425, 23.858], [0.358, 3.188, 22.098], [3.86, 6.964, 23.483], [7.347, 4.194, 18.311], [3.409, 8.499, 16.83], [5.609, 8.114, 23.91], [7.41, 5.674, 19.697], [5.605, 0.423, 23.843], [5.102, 8.416, 18.622], [7.368, 0.457, 21.9], [2.111, 4.301, 22.379], [9.145, 4.754, 20.278], [0.259, 3.656, 18.385], [2.081, 9.738, 20.17], [9.04, 3.017, 17.608], [7.024, 9.547, 18.376], [9.105, 4.299, 22.381], [7.346, 5.71, 21.9], [1.625, 8.165, 18.425], [3.673, 0.818, 19.83], [3.378, 7.404, 19.345], [5.603, 4.304, 22.383], [2.112, 2.866, 23.907], [8.971, 9.804, 20.349], [2.11, 8.116, 23.909], [1.715, 1.654, 19.501], [2.155, 0.433, 16.475], [1.673, 6.067, 17.861], [7.364, 8.434, 22.098], [8.935, 1.607, 19.242], [5.605, 5.672, 23.861], [0.355, 7.277, 19.561], [3.848, 0.455, 21.895], [3.763, 5.89, 15.6], [5.61, 9.545, 22.38], [5.602, 2.864, 23.907], [10.298, 1.507, 16.823], [3.861, 8.43, 22.09], [6.317, 9.514, 13.885], [3.855, 1.714, 23.476], [10.469, 9.974, 16.116], [3.857, 3.178, 22.082], [6.114, 7.634, 17.065], [7.359, 6.963, 23.485], [0.363, 8.434, 22.088], [0.364, 5.711, 21.896], [7.352, 3.184, 22.088], [1.664, 2.232, 17.53], [0.363, 6.968, 23.478], [2.111, 9.552, 22.381], [3.864, 5.707, 21.899], [5.45, 3.25, 18.542], [4.104, 10.251, 18.203], [0.661, 3.687, 13.881], [7.355, 1.718, 23.479], [9.115, 8.114, 23.91], [5.457, 4.472, 20.249], [8.325, 6.983, 18.545], [5.622, 1.782, 19.932], [5.078, 3.339, 15.969], [2.873, 5.169, 17.003], [5.213, 7.614, 12.161], [9.551, 4.06, 16.017], [4.358, 4.619, 13.245], [7.115, 1.569, 14.874], [4.804, 9.061, 13.053], [4.213, 5.019, 18.197], [3.664, 8.797, 14.298], [4.975, 4.768, 14.86], [7.734, 8.196, 17.426], [2.392, 4.811, 20.238], [5.679, 6.848, 19.829], [3.712, 2.267, 18.25], [7.518, 0.251, 13.798], [1.791, 8.76, 10.972], [6.702, 1.852, 17.515], [0.989, 8.277, 16.394], [4.04, 5.805, 19.962], [5.831, 1.697, 15.998], [1.219, 7.224, 11.62], [6.64, 5.258, 14.824], [9.248, 0.144, 14.211]]}, "structure_after_r2SCAN": {"cell_angstrom": [10.5, 10.5, 29.0], "elements": "Si Si O O O Si O Si Si O O Si O O Si O O O O O O Si O O Si Si Si Si O O O Si O O O O Si O Si O O O O O Si O O O Si O O Si O Si O O Si O O O Si O Si O O O O O Si O Si O O O O Hf O Hf O Hf O O Hf O Hf Hf O O Hf O O O Hf O Hf O Hf O O O Hf O Hf O Hf Hf O Hf O O O O O O O O O O O O Hf O O O O Hf Hf O O Hf O O O Hf Hf Hf O Hf O O Hf O O O O O Ge O O O O Ge O O Ge Ge O O O Ge O O O Ge Ge Ge O O", "tags": "011011000100011110110110101111011001110111111100100100111010000011000100212111112222122221121212211111221112212111212121221212121222212221112211111111111111111111111111", "positions_angstrom": [[5.265, 9.789, 6.146], [7.577, 5.756, 9.192], [0.806, 5.924, 15.216], [4.364, 3.748, 6.55], [8.716, 5.338, 10.29], [7.51, 5.058, 13.574], [2.082, 4.79, 7.201], [4.171, 7.804, 8.159], [0.012, 1.104, 6.872], [3.965, 9.969, 11.804], [4.382, 6.175, 7.878], [0.307, 8.926, 5.881], [2.952, 1.602, 7.355], [9.005, 5.458, 13.963], [9.141, 8.589, 11.25], [7.354, 0.976, 12.263], [5.091, 2.34, 12.466], [5.263, 8.869, 7.523], [7.407, 3.509, 13.098], [9.738, 10.005, 11.75], [6.665, 4.502, 8.671], [3.113, 9.473, 10.504], [1.813, 2.923, 9.097], [0.81, 10.486, 5.984], [-0.104, 10.502, 13.132], [8.231, 9.89, 6.118], [3.365, 10.148, 16.654], [6.555, 7.213, 11.523], [2.056, 6.924, 12.993], [-0.03, 3.575, 11.286], [0.596, 0.721, 8.37], [6.697, 2.436, 12.122], [8.543, 8.975, 16.263], [3.448, 6.298, 5.51], [4.139, 8.991, 5.219], [7.061, 5.938, 12.328], [0.895, 2.976, 12.489], [6.896, 2.82, 10.579], [2.056, 1.378, 8.688], [9.979, 7.49, 12.079], [9.343, 8.337, 9.678], [0.607, 1.398, 12.777], [6.539, 6.774, 9.954], [4.446, 0.44, 15.719], [10.256, 4.814, 10.252], [2.478, 3.085, 12.075], [1.498, 8.148, 5.09], [10.365, 4.466, 8.677], [10.234, 4.794, 14.819], [6.758, 9.815, 5.459], [2.825, 8.132, 7.3], [5.809, 3.456, 9.578], [8.307, 6.558, 7.97], [2.994, 7.885, 5.693], [3.945, 8.338, 9.661], [2.803, 0.366, 9.711], [4.031, 3.515, 12.04], [8.932, 0.849, 6.509], [0.743, 9.537, 14.145], [9.318, 9.075, 5.192], [3.603, 5.219, 6.77], [0.397, 2.699, 6.762], [4.455, 2.186, 7.157], [5.073, 0.924, 6.32], [4.571, 3.998, 10.55], [0.957, 5.891, 10.502], [5.297, 2.321, 8.556], [10.45, 8.149, 7.299], [1.056, 3.74, 7.871], [7.582, 8.472, 11.653], [9.045, 8.014, 8.129], [8.076, 9.159, 7.551], [1.879, 5.677, 23.848], [5.214, 9.735, 20.272], [8.875, 5.677, 23.844], [-0.133, 0.376, 19.798], [0.057, 9.758, 18.197], [1.982, 7.582, 14.857], [2.088, 3.673, 16.395], [7.047, 0.436, 19.761], [8.868, 2.868, 23.904], [1.874, 0.426, 23.854], [0.126, 1.718, 23.482], [0.13, 0.465, 21.898], [0.306, 5.369, 19.649], [8.881, 9.556, 22.384], [8.88, 0.428, 23.856], [0.125, 3.191, 22.096], [3.627, 6.967, 23.48], [7.126, 4.168, 18.312], [3.228, 8.526, 16.889], [5.376, 8.117, 23.907], [7.189, 5.66, 19.682], [5.372, 0.426, 23.84], [4.887, 8.406, 18.6], [7.135, 0.46, 21.898], [1.878, 4.304, 22.377], [8.923, 4.761, 20.274], [0.039, 3.65, 18.405], [1.864, 9.726, 20.149], [8.841, 3.018, 17.607], [6.837, 9.495, 18.399], [8.872, 4.302, 22.378], [7.113, 5.713, 21.898], [1.405, 8.167, 18.443], [3.461, 0.816, 19.826], [3.158, 7.404, 19.362], [5.37, 4.306, 22.381], [1.879, 2.869, 23.905], [8.736, 9.808, 20.35], [1.877, 8.119, 23.906], [1.48, 1.639, 19.508], [1.938, 0.419, 16.538], [1.461, 6.072, 17.856], [7.131, 8.437, 22.095], [8.7, 1.602, 19.236], [5.372, 5.675, 23.859], [0.138, 7.285, 19.578], [3.615, 0.458, 21.893], [3.572, 5.891, 15.594], [5.378, 9.548, 22.377], [5.369, 2.867, 23.905], [10.071, 1.491, 16.856], [3.628, 8.433, 22.087], [6.197, 9.477, 13.905], [3.622, 1.717, 23.474], [10.274, 9.972, 16.132], [3.624, 3.181, 22.08], [5.897, 7.646, 17.028], [7.126, 6.966, 23.482], [0.13, 8.437, 22.085], [0.131, 5.714, 21.893], [7.119, 3.187, 22.086], [1.448, 2.242, 17.552], [0.13, 6.97, 23.476], [1.878, 9.555, 22.379], [3.631, 5.71, 21.896], [5.224, 3.246, 18.552], [3.987, 10.311, 18.186], [0.515, 3.729, 13.852], [7.122, 1.72, 23.476], [8.882, 8.117, 23.908], [5.233, 4.477, 20.246], [8.104, 6.934, 18.495], [5.397, 1.794, 19.953], [4.894, 3.355, 15.926], [2.659, 5.175, 16.987], [5.131, 7.588, 12.157], [9.41, 4.041, 16.011], [4.222, 4.646, 13.207], [6.942, 1.521, 14.925], [4.686, 9.0, 13.083], [3.989, 5.025, 18.193], [3.576, 8.726, 14.35], [4.793, 4.794, 14.838], [7.525, 8.177, 17.397], [2.164, 4.815, 20.233], [5.464, 6.846, 19.806], [3.471, 2.293, 18.279], [7.369, 0.236, 13.822], [1.714, 8.732, 10.878], [6.427, 1.817, 17.53], [0.808, 8.288, 16.395], [3.817, 5.81, 19.952], [5.608, 1.7, 15.986], [1.142, 7.232, 11.595], [6.445, 5.332, 14.806], [9.102, 0.155, 14.216]]}, "run_times": ["melt and quench of 2 cells with the learned potential PET-MAD, 64 runs (168 atoms): 2,081 to 5,471 s each on 4 vCPUs (AMD EPYC, Intel Xeon).", "r²SCAN relaxation, 127 runs (168 atoms): 105 to 749 s each on 16 vCPUs (AMD EPYC, Intel Xeon).", "HSE06 single point, 4 runs (168 atoms): 431 to 1,491 s each on 16 vCPUs (AMD EPYC, Intel Xeon)."]}